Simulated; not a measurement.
{"formula": "CsMgAuSe2", "space_group": "Cmme", "property": "refractive index and optical absorption", "method": {"name": "r²SCAN+rVV10 by independent particles, moved to HSE06's gap, without excitons, local fields, phonons or spin–orbit coupling", "program": "dft", "known_error": "In our tests on 54 crystals with direct gaps over 1.2 eV, it missed the refractive index measured below the gap by 3% on average, while Abbe numbers were about a quarter too high, and absorption near the edge was often only half the measured."}, "notes": ["If p, d or f levels of Au form a band edge, spin–orbit coupling mixes them, which can brighten a weak or forbidden transition, though not one that parity forbids, and can shrink the spread between polarisations.", "The onsets share the error of HSE06's gap. In our tests on 150 semiconductors to which it gave 1 to 4 eV, HSE06 missed the measured gap by 0.3 eV on average, and was up to about 1 eV too narrow in ionic ones.", "Coordinates of k are in the reciprocal axes of the conventional cell.", "The remaining notes are on the crystal's structure and ground state.", "The gap in r²SCAN+rVV10 is typically 20 to 30% too narrow, by our tests.", "With spin–orbit coupling a gap in r²SCAN+rVV10 is usually too narrow, so it needn't be nearer the real one than the gap without."], "caution": "Some of these results are doubtful; see the notes after them.", "values": {"refractive_index_at_long_wavelengths": 2.26, "electronic_permittivity": 5.1, "refractive_index_at_589_nm": 2.38, "refractive_index_at_589_nm_by_polarisation": {"along a": 2.36, "along b": 2.34, "along c": 2.44}, "birefringence_at_long_wavelengths": 0.084, "birefringence_at_589_nm": 0.093, "abbe_number": 13, "onset_of_direct_absorption_at_1_per_μm_eV": 3.2, "onset_above_band_gap_eV": 0.24, "onset_of_direct_absorption_at_10_per_μm_eV": 3.87, "direct_absorption_at_589_nm_per_μm": 0, "efficiency_of_an_ideal_solar_cell_0.5_μm_thick_by_direct_absorption_percent": 3.2}, "structure": {"cell": {"a": 6.497, "b": 14.404, "c": 6.231}, "sites": [["Cs", "4g", 0, 0.25, 0.2843], ["Mg", "4a", 0.25, 0, 0], ["Au", "4d", 0, 0, 0.5], ["Se", "8m", 0, 0.1103, 0.7971]], "relaxed_in": "r²SCAN+rVV10", "starting_structure": "a calculated one, made by putting other elements into a structure from the Materials Project or the Crystallography Open Database and relaxing it with the learned potential PET-OMat"}, "ground_state": {"method": "r²SCAN+rVV10", "program": "dft", "energy_above_hull_meV_per_atom": 0, "magnetic_order": "none"}, "notes_on_the_results": {"notes": ["Every transition is moved up by 0.51 eV, which makes the least direct gap 2.96 eV, as in HSE06. That is also its band gap.", "The transition across r²SCAN+rVV10's least direct gap, at the zone-boundary point k = (0, 1, 0), is weak: its Kane energy 2|p|²/m is 0.83 eV, as a mean over polarisations (0.00 along a, 0.00 along b and 2.5 along c). The first transition at that point whose mean Kane energy is 1 eV or more lies 0.33 eV higher.", "Some polarisation reaches 1 per μm at 3.03 eV, and at 3.27 eV all of them do, a spread of 0.25 eV. By axis, it is first reached at 3.27 eV along a, 3.24 eV along b and 3.03 eV along c.", "Up to 10 eV, the mean ε₂, smoothed by 0.1 eV, has a peak of 10 at 6.1 eV.", "Sunlight (AM1.5G) offers 2.1 mA/cm² above the band gap of 2.96 eV, of which a film 500 nm thick on a mirror, with no reflection at its front, absorbs 1.3. With only the radiative loss of a perfect absorber with that gap, a film's efficiency would be 3.2%.", "Spin–orbit coupling, which is left out, narrows the least direct gap by 0.17 eV, and may move the onsets by as much."]}, "run_times": {"this_property": ["HSE06 single point with band energies (10 atoms, 36 k-points, bands at 3 k-points): 12 s on 16 vCPUs (AMD EPYC).", "r²SCAN+rVV10 single point with independent-particle optics (10 atoms, 75 k-points, 122 bands, k·p interpolation between the k-points): 1.7 min on 4 vCPUs (Intel Xeon).", "r²SCAN+rVV10 single point with independent-particle optics (10 atoms, 75 k-points, 1 k-point for the optics, 20 empty bands): 33 s on 4 vCPUs (Intel Xeon).", "Together these used 12 vCPU-minutes."]}}